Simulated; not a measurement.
{"title": "A matched pair for the selective deposition of Mo: Mo(CO)₆, with tBuCOOH as the inhibitor, on TiN(100) and on Al₂O₃", "precursor": "Mo(CO)₆ [hexacarbonylmolybdenum]", "inhibitor": "tBuCOOH [pivalic acid]", "co-reactant": "H₂ [hydrogen]", "series": ["Selective deposition: Mo(CO)₆ [hexacarbonylmolybdenum], after each inhibitor, on two surfaces. The first is bare TiN(100), and the second is amorphous Al₂O₃ with 7.2 OH per nm²"], "method": "Plane-wave PAW DFT, on periodic slabs. Learned potentials quenched any glass and proposed the poses and paths, and r²SCAN+rVV10 refined the lowest, so it gives the structures, bond lengths and charges. The other functionals' energies are single points on those structures, with hybrids only where the slab has a gap. A lower pose or path may exist, and only a few sorts of first reaction were searched. On a layer those were up to three sorts at what is left of the surface, and one attack on the inhibitor.", "known_errors": "Such calculations failed our test of whether they predict a measured selectivity. A kinetic rule, which we fixed beforehand, turned their energies into a call of growth on one surface, on the other, or with no selectivity. It was right for 22 of 50 published cases (44%), where always saying “no selectivity” is right for 25. Of the 25 selective cases it got 6 and had 3 backwards, and it called 9 of the other 25 selective. Where all the functionals agreed it was right for 19 of 38. On 24 further cases it got 11, as does that same guess. This tests the slabs, the energies and that rule together, and says nothing of any one energy's accuracy. The simpler comparisons of rates that are given here weren't tested themselves, and neither they nor the methods' agreement should be read as a forecast of whether or where a film grows. Each surface is one small, ideal patch, which is taken to stay as it is. A rate is that of the most reactive site that was found, however scarce, so a face with few such sites can seem as reactive as one with many. Steps, grain boundaries, dirt, later reactions, the precursor's decomposition in the gas and the growth of nuclei are left out, so a ratio of first steps' rates isn't a film's selectivity. This method's transition states missed our check against measurements: r²SCAN+rVV10 put 18 of 19, mostly of small molecules on silicon and metals, lower against the gas than experiments do, and was off by 0.38 eV on average (76% of their mean size, or 3.7 decades in a rate at 250 °C), and rev-vdW-DF2 by 0.30 eV (59%). A second check judged r²SCAN+rVV10's mean errors by pass marks that we fixed beforehand. Its measurements are mostly of small molecules, and its desorptions mostly of weakly bound ones, near 200 K. The 55 free-energy barriers to desorption from metals were 22% off, mostly too high, which passes, but is no better than guessing one value for all (rev-vdW-DF2 was 30% off, mostly too low, and misses). Without Au and Ag r²SCAN+rVV10's error is 32%, which would miss. The 31 on bare oxides and graphite were 18% off, which passes (rev-vdW-DF2 was 29% off, and misses). The 20 prefactors of desorption were 1.5 decades off, mostly too high, which only just passes, but is no better than guessing one value for all. The 16 free-energy barriers to a first reaction on metals were 26% off, mostly too low, which misses (rev-vdW-DF2 was 26% off, mostly too low, and misses). The 14 free-energy barriers to a layer's decomposition on metals were 51% off, mostly too high, which misses, and is no better than guessing one value for all (rev-vdW-DF2 was 50% off, and misses). The worst was four times too high, in a perfect layer that left its fragments no free site, and 3 more layers gave no value. The 10 chances that a precursor reacts at a collision were 4.2 decades off, too high in 8, which misses, and is no better than guessing one value for all (rev-vdW-DF2 was 4.0 decades off, too high in 8, and misses). About half of those references are our estimates from the dose that saturates a face, whereas the calculation is for its best site. The 12 chances that H₂ or CH₄ reacts at a collision with a metal were 1.6 decades off, too high in 12, which passes (rev-vdW-DF2 was 1.0 decades off, too high in 10, and passes). The 43 full layers' densities were 27% off, which misses. On metals the outcome was right for 42 of 43 molecules that react on heating, and 18 of 27 that leave whole, which misses. Another 5 of its slowest cases hadn't ended. No rate was checked for a precursor of Mo, Ru or Hf, on a native oxide, or for any precursor on a layer. The Al₂O₃ slab isn't in its lowest form. The values here count from the slab as it was prepared, unless they say otherwise.", "definitions": "Energies are electronic ones, in eV, with no zero-point term. A binding energy, a top and a reaction energy count from the surface and the molecule apart, and are negative where they lie lower. A reaction's top is its highest saddle, or what stands in for one, and its products may lie higher still. Its barrier is that top above the whole molecule's bound state, as it's given. No barrier was searched between that state and the gas or a path's start, so the desorption barrier is taken as the binding's size. A reaction's values are those of the site where its path was followed, and its product may lie lower at another. A table of the fastest reaction's rates takes each method's own fastest at each temperature. But on a layer each reaction's way in from the gas was followed too, and gives the top where it's the harder step. A layer's loss counts from the intact layer, with any co-reactant apart. It's that of one of the better-held molecules, so a weaker one may go sooner, and the last ones later. A method that has no value for it is given r²SCAN+rVV10's in the fates. Those and the uptakes are a freshly dosed layer's, before any co-reactant. A star marks what is bound to the surface, and ·H a molecule or ligand that has taken up a hydrogen.", "rates": {"about": "Rates are by transition-state theory, from each named method's energies on r²SCAN+rVV10's structures, with a value for each temperature. The spread is the range of the methods' logarithms. rev-vdW-DF2 and optB88-vdW are close kin, so their agreement shows little. Gases are ideal, with their translation, rigid rotation, symmetry number and spin. Calculated vibrations are r²SCAN+rVV10's harmonic ones, of the whole molecule and of the surface's light atoms that it engages. A small imaginary one counts as real, and any under 50 cm⁻¹ is raised to that. Estimated vibrations come from a rule of ours, which turns a gas's rigid motions into soft vibrations and is fitted to calculated ones, so their prefactors are only typical ones. On 919 calculated states, most of them outside that fit, it misses the free energy's thermal part by 12% on average (about 13-fold in a rate at 280 °C), and by far more with bulky ligands, so it's shifted to match a like calculated state where there is one. For a bulky precursor that is bonded or reacting on an insulator's layer, that shift instead comes from fits of ours to how tightly its structure is held, made on about 4,000 calculated states. With each face left out in turn, they miss those states' thermal part by 5% on average (about threefold in a rate at 250 °C). They're less sure in the most crowded states, and at a top that is no saddle. On a conductor's layer the same fits are used, and are less sure, since they were made on insulators. They're corrected there by half of their mean miss on the clean face, for that precursor or else for others. Every site is taken to cover 0.2 nm², to match the calculated one, to ignore its neighbours and to trap each molecule that strikes it while it's empty. Desorption follows from that by detailed balance. “At once” marks a constant over kT/h, about 10¹³ s⁻¹, where this theory fails and no spread is given. A reaction's rate is how fast an unreacted site is converted for good, if that were its only reaction. A product can fall back until its by-product leaves, or until a further step uses it up, which is assumed to take a second. Only the time that a site spends unreacted is counted, so a rate can exceed that step's. A reaction with no barrier, whose product lies below the bound molecule, is taken straight from the gas, with no wait as that molecule, so its rate is an upper limit. A layer's group that leaves as a molecule counts as lost only once it's in the gas. An H atom that splits off an arriving molecule on a metal is assumed not to return. The rate includes the wait for a molecule, so it can't exceed the collisions, and methods that all reach that limit may still differ on the barrier. Tunnelling, other conformers and a weakly bound molecule's free gliding are left out, so the spread isn't the whole error. These are single steps on an ideal face, and not rates of growth.", "celsius": [150, 250, 350], "pressures_Pa": {"precursor": 10, "inhibitor": 100, "co-reactant": 100}}, "surfaces": {"TiN(100)": {"is": "bare TiN(100)", "work_function_eV": {"r²SCAN+rVV10": 2.79}}, "Al₂O₃": {"is": "amorphous Al₂O₃ with 7.2 OH per nm²", "note": "This is one patch of 1.1 nm² of one glass, whose sites differ from each other and from other patches'.", "slab's_band_edges_from_the_vacuum_eV": {"r²SCAN+rVV10": {"highest_filled": -6.72, "lowest_empty": -2.14}, "HSE06-D3(BJ)": {"highest_filled": -7.6, "lowest_empty": -1.92}}}}, "precursor_on_the_clean_surfaces": {"TiN(100)": {"whole_molecule": {"held_by": "2 bonds between its C and the face's Ti and 4 bonds between its O and the face's Ti", "shortest_distances_Å": {"its C to the face's Ti": 2.12, "its O to the face's Ti": 2.11}, "its_most_stretched_bond": "Mo–C, by 9%", "bader_charge_of_the_bound_molecule_e": -1.31, "binding_energy_eV": {"r²SCAN+rVV10": -1.66, "rev-vdW-DF2": -1.1, "optB88-vdW": -1.33, "spread": "0.56 eV (34%)"}, "vibrations": "calculated", "desorption": {"log10_prefactor_per_second_at_250_C": 19.5, "log10_rate_constant_per_second": {"r²SCAN+rVV10": [0.3, 4.0, 6.5], "rev-vdW-DF2": [7.0, 9.4, 11.0], "optB88-vdW": [4.2, 7.2, 9.1], "spread": [6.7, 5.4, 4.5]}}}, "fastest_reaction_by_r²SCAN+rVV10_at_250_C": {"equation": "Mo(CO)₆ → Mo(CO)₅* + CO* (one of its paths)", "doubts": ["Some of these results are doubtful; see the notes after them."], "sort": "scission of its Mo–CO bond", "lengths_at_its_top_Å": {"Mo–C, parting": 2.5}, "bader_charge_of_the_gas's_atoms_at_its_end_e": -1.59, "reaction_energy_eV": {"r²SCAN+rVV10": -2.49, "rev-vdW-DF2": -1.81, "optB88-vdW": -2.11, "spread": "0.68 eV (27%)"}, "vibrations": "calculated", "log10_prefactor_per_second_at_250_C": 13.7, "notes_on_the_results": {"doubts": ["Its saddle is DFT's version of a proposed path's top, and wasn't joined to the reactants and the product, so a higher one may lie on the way.", "Its reaction energy is that of a lower form of the product, to which no way was calculated."]}}, "other_reactions": [{"equation": "Mo(CO)₆ → MoC₆O₆*, with new covalent bonds", "no_result": "DFT followed it, but its top, its product or its rate was unsound, so its values are left out. As calculated it wasn't clearly faster than those that are given, though it might be."}, {"equation": "Mo(CO)₆ → Mo(CO)₅* + CO* (one of its paths)", "doubts": ["Some of these results are doubtful; see the notes after them."], "r²SCAN+rVV10": {"reaction_energy_eV": -2.49}, "notes_on_the_results": {"doubts": ["Its saddle is very loose, or another motion's.", "Its reaction energy is that of a lower form of the product, to which no way was calculated."]}}]}, "Al₂O₃": "It isn't given here."}, "inhibitor_on_the_clean_surfaces": {"TiN(100)": {"whole_molecule": {"held_by": "1 bond between its O and the face's Ti and 1 hydrogen bond between its H and the face's N", "shortest_distances_Å": {"its O to the face's Ti": 2.18, "its H to the face's N": 1.53}, "its_most_stretched_bond": "O–H, by 11%", "bader_charge_of_the_bound_molecule_e": -0.13, "binding_energy_eV": {"r²SCAN+rVV10": -1.33, "rev-vdW-DF2": -1.13, "optB88-vdW": -1.25, "spread": "0.20 eV (15%)"}, "vibrations": "calculated", "desorption": {"log10_prefactor_per_second_at_250_C": 17.8, "log10_rate_constant_per_second": {"r²SCAN+rVV10": [2.2, 5.2, 7.2], "rev-vdW-DF2": [4.7, 7.2, 8.9], "optB88-vdW": [3.2, 6.0, 7.9], "spread": [2.5, 2.0, 1.7]}}}, "fastest_reaction_by_r²SCAN+rVV10_at_250_C": {"equation": "tBuCOOH → O₂CtBu* + H*, by O–H scission, with the H going to the face's N", "doubts": ["Some of these results are doubtful; see the notes after them."], "sort": "scission of its O–H bond at the face's N", "bader_charge_of_the_gas's_atoms_at_its_end_e": -0.39, "reaction_energy_eV": {"r²SCAN+rVV10": -2.02, "rev-vdW-DF2": -1.69, "optB88-vdW": -1.86, "spread": "0.33 eV (16%)"}, "vibrations": "calculated", "notes_on_the_results": {"doubts": ["No barrier was found on the path to its product, so its rate is an upper limit."]}}}}, "inhibitor_layers": {"TiN(100)": {"form": "a layer of C₅H₉O₂ from tBuCOOH, held by O–Ti bonds (tBuCOOH → C₅H₉O₂* + ½ H₂)", "doubts": ["Some of these results are doubtful; see the notes after them."], "molecules_in_the_cell": 7, "molecules_per_nm2": 3.9, "height_Å": 5.8, "bonds_to_the_face": {"O–Ti": {"for_each_molecule": 2.0, "mean_Å": 2.08}}, "share_of_the_face_hidden_from_above": 0.96, "widest_opening_from_above_Å": 1.2, "widest_opening_with_one_missing_Å": 2.0, "energy_of_adding_the_first_eV": {"r²SCAN+rVV10": -2.63, "rev-vdW-DF2": -2.32, "optB88-vdW": -2.52, "spread": "0.31 eV (12%)"}, "loss_by_heat": {"equation": "C₅H₉O₂* → C₅H₉O* + O*", "doubts": ["An acid's layer on a metal may also decompose by C–H scission, which wasn't searched, and so may go far sooner than this.", "Some of these results are doubtful; see the notes after them."], "reaction_energy_eV": {"r²SCAN+rVV10": 1.86, "rev-vdW-DF2": 1.93, "optB88-vdW": 1.79, "spread": "0.14 eV (8%)"}, "vibrations": "calculated and estimated", "log10_rate_of_crossing_its_top_per_molecule_per_second": {"rev-vdW-DF2": [-2.7], "optB88-vdW": [-9.0, -4.7, -1.8]}, "notes_on_the_results": {"doubts": ["By r²SCAN+rVV10 at 250 °C its product mostly falls back, so its rate of crossing is an upper limit on its decomposing by this path.", "In C₅H₉O₂* → C₅H₉O* + O* nothing was followed to the gas. Its products lie where the path ended, which may be far above their lowest places. So the molecule may decompose nearly as fast as it crosses that top.", "The layer is crowded, in that its weakest molecule gains 1.5 eV less than a lone one in r²SCAN+rVV10. Any one molecule's loss can relieve that, so a fast loss may only thin the layer."]}}, "loss_by_H₂": {"equation": "C₅H₉O₂* + H₂ → tBuCOOH + H*", "doubts": ["Some of these results are doubtful; see the notes after them."], "reaction_energy_with_the_by_product_in_the_gas_eV": {"r²SCAN+rVV10": 2.22, "rev-vdW-DF2": 1.97, "optB88-vdW": 2.3, "spread": "0.33 eV (15%)"}, "vibrations": "calculated", "log10_rate_per_molecule_per_second": {"r²SCAN+rVV10": [-17.7, -13.5, -10.8], "rev-vdW-DF2": [-17.9, -13.8, -11.0], "optB88-vdW": [-18.5, -14.2, -11.3], "spread": [0.8, 0.7, 0.5]}, "notes_on_the_results": {"doubts": ["A stretch of its way has no located saddle, and a higher one may lie there.", "The layer is crowded, in that its weakest molecule gains 1.5 eV less than a lone one in r²SCAN+rVV10. Any one molecule's loss can relieve that, so a fast loss may only thin the layer."]}}, "notes_on_the_results": {"doubts": ["The program warned of the cell with 1 molecule (density in vacuum).", "The program warned of the cell with 2 molecules (density in vacuum).", "The program warned of the cell with 3 molecules (density in vacuum).", "The program warned of the cell with 4 molecules (density in vacuum).", "The program warned of the cell with 5 molecules (density in vacuum).", "The program warned of the cell with 6 molecules (density in vacuum).", "The program warned of the cell with 7 molecules (density in vacuum).", "The program warned of the cell with 8 molecules (density in vacuum).", "The program warned of the layer with a hole (density in vacuum)."]}}, "Al₂O₃": {"form": "a layer of C₅H₉O₂ from tBuCOOH, held by O–Al bonds, in place of some of the face's OH (tBuCOOH + OH* → C₅H₉O₂* + H₂O)", "molecules_in_the_cell": 4, "molecules_per_nm2": 3.6, "height_Å": 3.6, "bonds_to_the_face": {"O–Al": {"for_each_molecule": 2.0, "mean_Å": 1.94}, "C–Al": {"for_each_molecule": 0.2, "mean_Å": 2.37}}, "hydrogen_bonds": {"the face's O–H to its O": {"for_each_molecule": 0.2, "mean_Å": 1.57}}, "share_of_the_face_hidden_from_above": 0.96, "widest_opening_from_above_Å": 0.8, "widest_opening_with_one_missing_Å": 4.2, "face's_protons_left_in_the_cell": {"O–H": 4}, "energy_of_adding_the_first_eV": {"r²SCAN+rVV10": -1.0, "rev-vdW-DF2": -0.84, "optB88-vdW": -1.0, "HSE06-D3(BJ)": -1.01, "ωB97M-V": -1.12, "spread": "0.28 eV (28%)"}, "loss_by_heat": {"equation": "C₅H₉O₂* + H* → tBuCOOH", "doubts": ["Some of these results are doubtful; see the notes after them."], "reaction_energy_with_the_by_product_in_the_gas_eV": {"rev-vdW-DF2": 1.41, "HSE06-D3(BJ)": 1.65, "ωB97M-V": 1.71}, "vibrations": "calculated", "log10_rate_per_molecule_per_second": {"rev-vdW-DF2": [3.2, 5.8, 7.2], "optB88-vdW": [3.5, 5.9], "HSE06-D3(BJ)": [0.4, 3.9, 5.9], "ωB97M-V": [-0.4, 3.3, 5.6]}, "notes_on_the_results": {"doubts": ["The layer is crowded, in that its weakest molecule gains 0.8 eV less than a lone one in r²SCAN+rVV10. Any one molecule's loss can relieve that, so a fast loss may only thin the layer."]}}, "loss_by_H₂": {"equation": "C₅H₉O₂* + H₂ → tBuCOOH + H*", "doubts": ["Some of these results are doubtful; see the notes after them."], "note": "In r²SCAN+rVV10 its top is crossed far faster than this, and the rate is set by the escape of what leaves.", "reaction_energy_with_the_by_product_adsorbed_eV": {"rev-vdW-DF2": 0.96, "optB88-vdW": 0.99, "HSE06-D3(BJ)": 0.77, "ωB97M-V": 0.71}, "reaction_energy_with_the_by_product_in_the_gas_eV": {"rev-vdW-DF2": 2.03, "optB88-vdW": 2.39, "HSE06-D3(BJ)": 2.0, "ωB97M-V": 2.17}, "vibrations": "calculated", "log10_rate_per_molecule_per_second": {"rev-vdW-DF2": [-15.8, -11.0, -8.2], "optB88-vdW": [-20.1, -14.4, -10.7], "HSE06-D3(BJ)": [-15.3, -10.6, -7.6], "ωB97M-V": [-17.4, -12.3, -8.9]}, "notes_on_the_results": {"doubts": ["A stretch of its way has no located saddle, and a higher one may lie there.", "The layer is crowded, in that its weakest molecule gains 0.8 eV less than a lone one in r²SCAN+rVV10. Any one molecule's loss can relieve that, so a fast loss may only thin the layer."]}}}}, "precursor_on_a_full_layer": {"TiN(100)": {"not_searched": ["The clean face's reaction Mo(CO)₆ → MoC₆O₆*, with new covalent bonds wasn't searched here."], "whole_molecule": {"held_by": "no bond or hydrogen bond, going by distances", "shortest_distances_Å": {"its O to an inhibitor's H": 2.58}, "height_of_its_Mo_above_the_undisturbed_layer's_highest_heavy_atom_Å": 3.7, "bader_charge_of_the_bound_molecule_e": -0.02, "binding_energy_eV": {"r²SCAN+rVV10": -0.42, "rev-vdW-DF2": -0.33, "optB88-vdW": -0.53, "spread": "0.20 eV (48%)"}, "vibrations": "estimated", "desorption": {"log10_rate_constant_per_second": {"r²SCAN+rVV10": [12.7, "at once", "at once"], "rev-vdW-DF2": ["at once", "at once", "at once"], "optB88-vdW": [11.5, 12.4, 13.1]}}}, "notes_on_the_results": {"doubts": ["The search met a form of the layer that lies 0.20 eV below the one that it was given, and its energies count from that."]}}, "Al₂O₃": {"note": "These take the layer as given, though r²SCAN+rVV10 doesn't show it to stay at 150 or 250 or 350 °C.", "cell": "1.11 nm², with 167 atoms in the slab and its layer, 1×1 k-points and a cutoff of 540 eV", "whole_molecule": {"held_by": "no bond or hydrogen bond, going by distances", "shortest_distances_Å": {"its O to an inhibitor's H": 2.69}, "height_of_its_Mo_above_the_undisturbed_layer's_highest_heavy_atom_Å": 3.6, "bader_charge_of_the_bound_molecule_e": -0.02, "binding_energy_eV": {"r²SCAN+rVV10": -0.37, "rev-vdW-DF2": -0.3, "optB88-vdW": -0.5, "HSE06-D3(BJ)": -0.4, "ωB97M-V": -0.41, "spread": "0.20 eV (54%)"}, "vibrations": "estimated", "desorption": {"log10_rate_constant_per_second": {"r²SCAN+rVV10": ["at once", "at once", "at once"], "rev-vdW-DF2": ["at once", "at once", "at once"], "optB88-vdW": [11.8, 12.7, "at once"], "HSE06-D3(BJ)": ["at once", "at once", "at once"], "ωB97M-V": [12.9, "at once", "at once"]}}}, "fastest_reaction_by_r²SCAN+rVV10_at_250_C": {"equation": "[C₅H₉O₂]* + Mo(CO)₆ → [C₅H₉O₂]Mo(CO)₅* + CO, where the inhibitor's group is in square brackets", "doubts": ["Some of these results are doubtful; see the notes after them."], "sort": "an attack at a lone pair of the inhibitor's O", "lengths_at_its_top_Å": {"Mo–C, parting": 3.15, "Mo–O, forming": 3.26}, "reaction_energy_with_the_by_product_in_the_gas_eV": {"r²SCAN+rVV10": 1.16, "rev-vdW-DF2": 1.33, "optB88-vdW": 1.05, "HSE06-D3(BJ)": 1.21, "ωB97M-V": 0.91, "spread": "0.42 eV (36%)"}, "desorption_barrier_of_the_by_product_eV": {"r²SCAN+rVV10": 0.16, "rev-vdW-DF2": 0.14, "optB88-vdW": 0.22, "HSE06-D3(BJ)": 0.16, "ωB97M-V": 0.17, "spread": "0.08 eV (50%)"}, "vibrations": "estimated", "log10_prefactor_per_second_at_250_C": 12.6, "notes_on_the_results": {"doubts": ["Other bonds changed too, or an inhibitor was pushed up, and the energies include that."]}}}}, "precursor_on_a_layer_with_one_molecule_missing": {"TiN(100)": {"not_searched": ["The clean face's reaction Mo(CO)₆ → MoC₆O₆*, with new covalent bonds wasn't searched here."], "whole_molecule": {"held_by": "no bond or hydrogen bond, going by distances", "shortest_distances_Å": {"its O to an inhibitor's H": 2.48}, "height_of_its_Mo_above_the_undisturbed_layer's_highest_heavy_atom_Å": 2.7, "bader_charge_of_the_bound_molecule_e": -0.04, "binding_energy_eV": {"r²SCAN+rVV10": -0.42, "rev-vdW-DF2": -0.3, "optB88-vdW": -0.55, "spread": "0.25 eV (60%)"}, "vibrations": "estimated", "desorption": {"log10_rate_constant_per_second": {"r²SCAN+rVV10": [12.7, "at once", "at once"], "rev-vdW-DF2": ["at once", "at once", "at once"], "optB88-vdW": [11.2, 12.2, 12.9]}}}, "fastest_reaction_by_r²SCAN+rVV10_at_250_C": {"equation": "Mo(CO)₆ → Mo(CO)₅* + CO*", "sort": "scission of its Mo–CO bond", "lengths_at_its_top_Å": {"Mo–C, parting": 2.42}, "reaction_energy_eV": {"r²SCAN+rVV10": 0.21, "rev-vdW-DF2": 0.38, "optB88-vdW": 0.11, "spread": "0.27 eV (129%)"}, "vibrations": "estimated", "log10_prefactor_per_second_at_250_C": 9.7}}, "Al₂O₃": {"note": "These take the layer as given, though r²SCAN+rVV10 doesn't show it to stay at 150 or 250 or 350 °C.", "cell": "1.11 nm², with 153 atoms in the slab and its layer, 1×1 k-points and a cutoff of 540 eV", "whole_molecule": {"held_by": "no bond or hydrogen bond, going by distances", "shortest_distances_Å": {"its O to the face's H": 2.51}, "height_of_its_Mo_above_the_undisturbed_layer's_highest_heavy_atom_Å": 1.9, "bader_charge_of_the_bound_molecule_e": -0.02, "binding_energy_eV": {"r²SCAN+rVV10": -0.52, "rev-vdW-DF2": -0.44, "optB88-vdW": -0.7, "HSE06-D3(BJ)": -0.59, "ωB97M-V": -0.56, "spread": "0.26 eV (50%)"}, "vibrations": "estimated", "desorption": {"log10_prefactor_per_second_at_250_C": 16.4, "log10_rate_constant_per_second": {"r²SCAN+rVV10": [11.6, 12.5, "at once"], "rev-vdW-DF2": [12.5, "at once", "at once"], "optB88-vdW": [9.4, 10.7, 11.6], "HSE06-D3(BJ)": [10.8, 11.9, 12.6], "ωB97M-V": [11.0, 12.1, 12.8], "spread": [3.1, null, null]}}}, "fastest_reaction_by_r²SCAN+rVV10_at_250_C": {"equation": "[C₅H₉O₂]* + Mo(CO)₆ → [C₅H₉O₂]Mo(CO)₅* + CO, where the inhibitor's group is in square brackets", "sort": "an attack at a lone pair of the inhibitor's O", "lengths_at_its_top_Å": {"Mo–C, parting": 2.91, "Mo–O, forming": 2.68}, "reaction_energy_with_the_by_product_in_the_gas_eV": {"r²SCAN+rVV10": 1.02, "rev-vdW-DF2": 1.23, "optB88-vdW": 0.96, "HSE06-D3(BJ)": 1.0, "ωB97M-V": 0.82, "spread": "0.41 eV (40%)"}, "desorption_barrier_of_the_by_product_eV": {"r²SCAN+rVV10": 0.41, "rev-vdW-DF2": 0.36, "optB88-vdW": 0.46, "HSE06-D3(BJ)": 0.33, "ωB97M-V": 0.35, "spread": "0.13 eV (32%)"}, "vibrations": "estimated", "log10_prefactor_per_second_at_250_C": 12.0}, "other_reactions": [{"equation": "Mo(CO)₆ → Mo(CO)₅* + CO", "doubts": ["Some of these results are doubtful; see the notes after them."], "r²SCAN+rVV10": {"reaction_energy_with_the_by_product_in_the_gas_eV": 1.17}, "notes_on_the_results": {"doubts": ["Other bonds changed too, or an inhibitor was pushed up, and the energies include that."]}}]}}, "comparison": {"about": "These are calculated steps on ideal slabs, and no forecast of whether or where a film grows, even where the methods agree. A rule that we built on such steps called 22 of 50 published cases of selective deposition rightly (44%), where always saying “no selectivity” gets 25. What follows comes from the same states as the rates above. The precursor's uptake is how often an empty site gains it for at least a second. Where the bound molecule stays that long, every collision is assumed to count, less any that a calculated saddle before that state turns back. Otherwise it's the collisions times the chance of its likeliest reaction that leaves its central atom there. It has a range where a product can fall back or carry that atom off, or where the whole molecule, if it ignored its neighbours, would fill most sites but leaves within a second, as the further step that uses that state up takes a second or no time. Where r²SCAN+rVV10 has a by-product leave within that second, its calculated exit is the further step, and gives no range. By our own criterion the inhibitor stays where a lone molecule takes the layer's form within 100 s at 100 Pa, and then can't return to the gas within a second. A form that loses an H to a metal, or an acidic one to a bare metallic nitride's N or a metal's adsorbed O (whose hop to the metal is assumed), stays instead unless it's over 0.2 eV uphill in free energy, with that H adsorbed or gone as H₂ at 0.1 Pa, and always where we lack the H's energy. The layer is then taken to be complete, unless heat removes one of its molecules, or takes one over the top of a scission on a metal (other than a β hydrogen's), within a second, which may only thin it, and the precursor then has no rate. Nor has it where a form that wouldn't last crosses such a top, or loses one of two fragments other than H, sooner than it returns to the gas. Otherwise, where no form stays the surface is taken to be clean, though a few molecules may still break there, and where only another form does, whose layer wasn't calculated, the precursor has no rate. A layer is full by our own cut-off on what a further molecule gains, and a missing molecule's site is as it was before the inhibitor came. Further bonds, cross-links and reactions of a molecule's leftover ligands are left out, and only a few sorts of loss were searched. A form that has given off a by-product is assumed not to return, though on a hydroxylated oxide it might, by taking a neighbouring OH's proton.", "the_inhibitor's_fate": {"TiN(100)": {"note": "These leave out a possible way of decomposing, which wasn't searched.", "r²SCAN+rVV10": ["stays", "stays", "stays"], "rev-vdW-DF2": ["stays", "stays but may not fill its layer", "stays but may not fill its layer"], "optB88-vdW": ["stays", "stays", "stays"]}, "Al₂O₃": {"rev-vdW-DF2": ["thins or decomposes", "thins or decomposes", "thins or decomposes"], "optB88-vdW": ["stays", "thins or decomposes", "thins or decomposes"], "ωB97M-V": ["stays", "thins or decomposes", "thins or decomposes"]}}}}